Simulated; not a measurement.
{"formula": "C8H16Br2CuN8O2", "space_group": "P2_1/c", "property": "relaxed structure and formation energy", "method": {"name": "r²SCAN+rVV10", "program": "dft", "known_error": "On molecular and organic crystals with hydrogen in our tests, none with a Hubbard U, it put 14 formation energies 0.1 eV per atom below their measured enthalpies, and made volumes 5% too small, on average. Its competing phases and elements may have used any of our builds. Put on one zero, their energies agreed within 0.13 meV per atom in nine of ten, but about one magnetic run in fifty ended in another state."}, "notes": ["The hull is built from a list of measured and predicted phases of these elements, in the same method. Most of those were relaxed by a learned potential and then loosely by DFT, which in a few left the potential's cell as it was.", "In our tests the cohesive energies of 22 transition metals missed by 0.4 eV per atom on average, and a compound carries its elements' errors in proportion.", "The formation energy leaves out zero-point energy, which matters with so much hydrogen.", "The cohesive energy is relative to free atoms, and not to free molecules.", "An organic compound can lie far above the hull and still keep, since its bonds change only over high barriers.", "The groups are judged by their atoms' distances, and leave out bonds to metals.", "A label such as C1 counts that element's sites, in the structure's order.", "The formation energy is relative to fcc Cu, graphite, O₂ molecules, N₂ molecules, H₂ molecules and solid Br₂.", "Our list of phases has no other structure of this formula, so none was compared.", "r²SCAN binds monovalent Cu in halides too weakly against divalent Cu and the metal, by 0.3 to 0.5 eV for each Cu atom in our tests against measurement. So it makes the real CuCl, CuBr and CuI unstable, and halides with less Cu too stable.", "Without a U, the gap in r²SCAN+rVV10 of a compound with moments on an open d shell can be several times too narrow.", "r²SCAN+rVV10 can choose the wrong magnetic order, or give one to a crystal that really has none."], "caution": "Some of these results are doubtful; see the notes after them.", "structure": {"cell": {"a": 10.743, "b": 8.287, "c": 8.877, "beta": 105.77}, "sites": [["Cu", "2a", 0, 0, 0], ["C", "4e", 0.1375, 0.0128, 0.3431], ["C", "4e", 0.2135, 0.5435, 0.1323], ["C", "4e", 0.3321, 0.6503, 0.1747], ["C", "4e", 0.4872, 0.2194, 0.4118], ["O", "4e", 0.4022, 0.6192, 0.0648], ["N", "4e", 0.0142, 0.6945, 0.7794], ["N", "4e", 0.0587, 0.5621, 0.7227], ["N", "4e", 0.0622, 0.702, 0.9284], ["N", "4e", 0.139, 0.5717, 0.9708], ["H", "4e", 0.1514, 0.5677, 0.2083], ["H", "4e", 0.1887, 0.1243, 0.3417], ["H", "4e", 0.2392, 0.0842, 0.6403], ["H", "4e", 0.3044, 0.7217, 0.6716], ["H", "4e", 0.3883, 0.6201, 0.2944], ["H", "4e", 0.4183, 0.1955, 0.2977], ["H", "4e", 0.442, 0.1907, 0.5043], ["H", "4e", 0.4852, 0.6526, 0.5816], ["Br", "4e", 0.2226, 0.0857, 0.0165]], "relaxed_in": "r²SCAN+rVV10", "before_relaxation": {"source": "a measured one from the Crystallography Open Database", "space_group": "P2_1/c", "cell": {"a": 10.955, "b": 8.363, "c": 8.957, "beta": 105.91}, "sites": [["Cu", "2a", 0, 0, 0], ["C", "4e", 0.1362, 0.0125, 0.3426], ["C", "4e", 0.2137, 0.544, 0.1307], ["C", "4e", 0.3279, 0.6522, 0.1753], ["C", "4e", 0.4897, 0.2186, 0.4001], ["O", "4e", 0.4011, 0.6193, 0.0721], ["N", "4e", 0.0177, 0.6958, 0.7793], ["N", "4e", 0.0594, 0.5618, 0.7232], ["N", "4e", 0.0662, 0.7029, 0.9274], ["N", "4e", 0.1401, 0.5725, 0.9694], ["H", "4e", 0.1594, 0.5633, 0.2008], ["H", "4e", 0.1807, 0.1092, 0.3387], ["H", "4e", 0.2419, 0.0689, 0.6427], ["H", "4e", 0.301, 0.7343, 0.6668], ["H", "4e", 0.3777, 0.6311, 0.2836], ["H", "4e", 0.4363, 0.2012, 0.2942], ["H", "4e", 0.4416, 0.1923, 0.4743], ["H", "4e", 0.4839, 0.6691, 0.5872], ["Br", "4e", 0.2143, 0.0902, 0.0158]]}}, "values": {"formation_energy_eV_per_atom": -0.122, "energy_above_hull_meV_per_atom": 323, "cohesive_energy_eV_per_atom": 4.18, "band_gap_eV": 1.33, "gap_is_direct": false, "least_direct_gap_eV": 1.68, "density_g_per_cm3": 2.09, "volume_Å3_per_atom": 10.28, "magnetic_order": "ferromagnetic", "kind_of_order_is_decided_in_this_method": false, "net_moment_μB_per_formula_unit": 1.0, "covalent_groups_of_non_metals_per_formula_unit": {"C4H8N4O": 2}, "dimensions_of_bonding": 0, "is_polar": false, "nearest_neighbours_Å": {"C–H": 1.08, "N–N": 1.28, "C–N": 1.32, "C–O": 1.41, "Cu–N": 1.97, "Cu–Br": 2.46}, "neighbours": {"Cu": "4 N (2 at 1.97 and 2 at 2.68 Å, the nearest two 180° apart) and 2 Br at 2.46 Å [CuN₂Br₂ square; 2 more N at 2.93 Å]", "C1": "1 H at 1.08 Å and 2 N at 1.32 and 1.33 Å (N–C–N 107°)", "C2": "2 H at 1.09 Å (109° apart), 1 N at 1.46 Å and 1 C at 1.51 Å (N–C–C 111°)", "C3": "2 H at 1.10 Å (109° apart), 1 O at 1.41 Å and 1 C at 1.51 Å (O–C–C 107°)", "C4": "3 H (1 at 1.09 and 2 at 1.10 Å) and 1 O at 1.42 Å", "O": "2 C at 1.41 and 1.42 Å (112° apart)", "N1": "2 N at 1.28 and 1.35 Å (110° apart)", "N2": "1 C at 1.32 Å, 1 N at 1.35 Å (C–N–N 107°) and 1 Cu at 1.97 Å", "N3": "2 N at 1.28 and 1.35 Å (107° apart) and 1 Cu at 2.68 Å", "N4": "2 C at 1.33 and 1.46 Å and 1 N at 1.35 Å", "H1, H2, H3, H4, H5, H6, H7 and H8": "1 C at 1.08 to 1.10 Å", "Br": "1 Cu at 2.46 Å"}, "lowest_mixture_of_other_formulas": [{"formula": "NH4Br", "space_group": "P-43m", "share_of_atoms": 0.324, "formation_energy_eV_per_atom": -0.6, "structure_is_from": "the Materials Project"}, {"formula": "NH4CH2O2N", "space_group": "Ibam", "share_of_atoms": 0.297, "formation_energy_eV_per_atom": -0.731, "structure_is_from": "the Materials Project"}, {"formula": "C", "share_of_atoms": 0.162}, {"formula": "C3H6N6", "space_group": "P2_1/c", "share_of_atoms": 0.135, "formation_energy_eV_per_atom": -0.23}, {"formula": "N2", "space_group": "P4_2/mnm", "share_of_atoms": 0.054, "formation_energy_eV_per_atom": -0.047, "structure_is_from": "the Materials Project"}, {"formula": "Cu", "share_of_atoms": 0.027}], "energy_above_that_mixture_meV_per_atom": 323}, "measured": ["Measured at 123 K: a = 10.955 Å, b = 8.363 Å, c = 8.957 Å and β = 105.91° (Stassen et al., Dalton Transactions, 2003; COD 7012999). The relaxed volume is 3.6% smaller. In the measured cell, the relaxed fractional coordinates put every atom but H within 0.12 Å of its measured place, and every H within 0.27 Å. A measured place of H is often rough, above all where it was found with X-rays, which hardly see H and put it too near the atom that it is bonded to."], "notes_on_the_results": {"notes": ["DFT reaches this structure both by itself and after a learned potential has taken the relaxation's first steps. No distortion of lower symmetry was looked for, except any that an order of spins or orbitals brings, so the crystal may be unstable against one.", "The lowest orders that were compared lie within 1 meV per magnetic atom of each other, so in this method the crystal would order only below about 10 K, if at all, unless other pairs of spins couple more strongly.", "The strongest bonds, judged by their lengths, form separate CuC₈O₂N₈H₁₆Br₂ groups, and the shortest contact between those is H–H at 2.49 Å. Between atoms other than H it is Cu–N at 2.68 Å.", "The magnetic order is undecided, since the lowest states are too close to rank with confidence.", "The band gap runs from the top of the valence bands at Γ in the majority spin to the bottom of the conduction bands at a point near k = (0.33, 0, 0.33) in the other. The least direct gap within one spin lies at the zone-boundary point k = (0.5, 0, 0). Here k is in the reciprocal axes of the conventional cell."]}, "run_times": {"relaxation_and_ground_state": ["The learned potential PET-MAD, first guess at the structure, which DFT may not use (74 atoms): 44 s on 4 vCPUs (AMD EPYC).", "r²SCAN+rVV10 single point, 12 runs: from 12 s (74 atoms, 12 k-points, light settings) to 52 s (148 atoms, 9 k-points, spin-polarised, light settings) on 16 vCPUs, summing to 5.4 min.", "r²SCAN+rVV10 relaxation, 4 runs (spin-polarised): from 80 s (74 atoms, 60 k-points, 2 steps) to 2.5 min (74 atoms, 18 k-points, 15 steps) on 16 vCPUs, summing to 6.7 min.", "r²SCAN+rVV10 single point with band energies, 2 runs (74 atoms, 60 k-points, spin-polarised): 70 s (bands at 61 k-points) and 2.1 min (bands at 46 k-points) on 16 vCPUs.", "Together these used 4.1 vCPU-hours."]}}